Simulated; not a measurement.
{"formula": "Ba6SnNb4O18", "space_group": "R-3m", "property": "point defect", "of": {"defect": "Ti on Nb's site", "site": ["Nb", "6c", 0, 0, 0.2762]}, "method": {"name": "r²SCAN supercell at one k-point, searched from several starting structures in PBEsol, relaxed in VASP, given its energies by single points in our DFT code, corrected for its size, and set against HSE06's band edges", "program": "VASP 6.6.1 for the supercells' structures, with our DFT code for their energies, our DFT code for the band edges and the permittivity, and pydefect 0.10.1 for the correction", "known_error": "Twenty-four acceptors' levels were 0.26 eV from measured ones on average, and mostly too deep; formation energies were 0.5 eV off for Schottky and Frenkel pairs, nearly all in halides, and a like calculation of neutral oxygen vacancies was 0.8 eV off. All those tests but the oxygen vacancies' had VASP's energies for the supercells, and not our DFT code's. The cells weren't relaxed again in our DFT code, which would usually change the energies only slightly."}, "notes": ["Where Ti has a partly filled d or f shell, its levels are less sure, since r²SCAN misplaces such a shell.", "This Ti has no valence electron left to give once the defect's charge is −1, so at +1 the further holes are on the host's atoms. Only the nearest neighbours are listed, so longer bonds may be left out. In such a compound of Nb, HSE06's gap may be too wide as well as too narrow, and the levels' depths err with it. The edges' error also passes into the formation energies of charged states, and of those with a shallow or localised carrier.", "The remaining notes are on the crystal's structure and ground state.", "In a wide-gap oxide of Ti, V, Nb, Ta, Mo or W, the gap in r²SCAN is typically 0 to 15% below the measured edge of absorption, by our tests."], "values": {"host_band_gap_eV": 4.76, "stable_charges": null, "transition_levels": [{"charges": "+1/-1", "above_valence_band_eV": null, "below_conduction_band_eV": null}], "formation_energy_with_fermi_level_at_valence_band_top_eV": {"+1": null, "-1": 2.46}, "formation_energy_with_fermi_level_in_mid_gap_eV": 0.07, "growth_for_these_energies": {"favours_the_defect": "most", "chemical_potentials_from_elements_at_0_K_eV": {"Ti": -8.88, "Nb": -9.09}, "in_equilibrium_with": ["O₂ gas at 1000 K and 1 bar", "solid Ba₂TiO₄ from the Materials Project", "solid BaTiO₃ from the Materials Project", "solid Ba₂TiSnO₆ from Alexandria"]}}, "structure": {"cell": {"a": 5.816, "c": 42.607}, "sites": [["Ba", "6c", 0, 0, 0.086], ["Ba", "6c", 0, 0, 0.1864], ["Ba", "6c", 0, 0, 0.3614], ["Sn", "3a", 0, 0, 0], ["Nb", "6c", 0, 0, 0.2762], ["Nb", "6c", 0, 0, 0.4492], ["O", "18h", 0.1635, 0.8365, 0.6944], ["O", "18h", 0.1636, 0.8364, 0.2521], ["O", "18h", 0.1634, 0.8366, 0.5313]], "relaxed_in": "r²SCAN", "starting_structure": "a calculated one from the Materials Cloud three-dimensional crystals database, as copied in the data set Massive Atomic Diversity"}, "ground_state": {"method": "r²SCAN", "program": "our DFT code", "energy_above_hull_meV_per_atom": 0, "magnetic_order": "none"}, "notes_on_the_results": {"notes": ["Charges from +3 to −1 were calculated, in a supercell of 87 atoms whose images lie 10.1 Å apart. There, at one mean-value k-point, away from Γ, VASP relaxed 18 defect structures with PBEsol, and then, with r²SCAN, the best at each charge that the defect held. A relaxation stops, often at its first step in the second functional, once it is predicted to gain under 4 meV more in the first or 8 meV in the second, and that gain is counted. One that runs out of steps may have up to 50 meV left. The size correction (after Kumagai and Oba) uses a static permittivity of 20 to 37 by axis. Of two sites it is on the one that is lowest at a charge of −1, by 0.19 eV in PBEsol. Its other charges were started only there, and on another site its levels may differ.", "Aligned by the mean electrostatic potential, HSE06's valence-band top lies 0.74 eV below r²SCAN's, and its conduction-band bottom 0.31 eV above r²SCAN's, whose gap is 3.72 eV with the supercell's settings. These values leave out spin–orbit coupling, which narrows the ground state's gap by 0.02 eV. Unless it is said below, a deep level stays put while those edges move, so its depth changes by that edge's shift.", "The formation energies and levels are from single points in our DFT code with r²SCAN, at the same k-point, on the structures that VASP relaxed: the perfect cell's and the defect's at charges of +2, +1, 0 and −1, and also as the trapped hole distorts it. The elements' energies are our DFT code's too, as the chemical potentials are. The structures, the spins, the orbitals that decide which states count and the relaxation that follows a capture are VASP's. So are r²SCAN's own gap and band edges above.", "At a charge of −1, it has 6 O at 1.92 to 2.10 Å, where Nb had 6 O at 1.94 to 2.07 Å. At a charge of +1, it has 6 O at 1.86 to 2.07 Å, where Nb had 6 O at 1.94 to 2.07 Å, and lies 0.4 Å off the site, and 2 O atoms have moved 0.6 to 0.8 Å off their sites, and two O have formed a bond of 1.52 Å.", "The following capture's numbers are only for information, and aren't settled, since one of its two states is never stable. At a charge of 0 the defect can capture an electron from the conduction-band bottom, which frees 3.88 eV. The atoms then move, by 2.7 amu^½ Å in mass-weighted distance, and give 1.08 eV to phonons, so the emission peaks at 2.80 eV. Of that relaxation, 0.33 eV is the correction for the cell's size, mostly for the ions' polarisation beyond it. The motion and its forces are only those within the cell. By the forces that set off that motion, the phonons' mean energy is 53 meV, and so the Huang–Rhys factor is 20. That makes the band 0.57 eV wide at half its height in the cold, and 0.64 eV at 300 K. The two states' parabolas cross 1.8 eV up, which is the classical barrier to capture without light. Any error in HSE06's gap passes into these energies. This capture is at the level (0/−1), 0.89 eV above the valence-band top and 3.88 eV below the conduction-band bottom. That isn't among the levels above, since the state at a charge of 0 misses being stable by 0.04 eV where it comes nearest. In that state the hole traps itself. 64% of its orbital is on one O, with 19% in all on two more O nearby. The first O's bond to Ti, of 1.92 Å, lengthens by 0.18 Å, its bond to Nb, of 2.24 Å, lengthens by 0.05 Å, and its 4 bonds to Ba, of 2.80 to 3.17 Å, lengthen by between 0.00 and 0.05 Å. Stiff modes rule the phonons' mean energy, so the Huang–Rhys factor is a lower bound. This isn't the light of a transition within Ti's own d or f shells, which wasn't calculated. The electron is taken from its band's edge, though by this method it first traps itself in this crystal, by 0.57 eV, which would lower the zero-phonon line by as much. In our tests in GaN, this method's emission peaks were 0.15 to 0.9 eV too low.", "With the Fermi level at the valence-band top, the formation energy is 1.57 eV at a charge of 0. By these runs that charge is never stable.", "O₂ is taken as no richer than at 1000 K and 1 bar, and all else is at 0 K. With the Fermi level less than 2.31 eV below the conduction-band bottom its energy is below zero, so it would form until it had pushed the Fermi level back.", "With two or more holes, this defect may have a lower structure than the search found, since two O atoms can then bond, and not every pair was tried. So the values that this is likeliest to change aren't given, and the others are for the structures that were found."]}, "run_times": {"this_property": ["Our DFT code, r²SCAN single point (29 atoms, 32 k-points): 14 s on 4 vCPUs (AMD EPYC).", "Our DFT code, HSE06 single point with band energies (29 atoms, 16 k-points, bands at 5 k-points): 3.0 min on 16 vCPUs (AMD EPYC).", "Our DFT code, r²SCAN single point with band energies (29 atoms, 50 k-points, bands at 4 k-points): 18 s on 4 vCPUs (AMD EPYC).", "Our DFT code, r²SCAN DFPT Γ-point phonons, permittivity and Born charges with their ground state (29 atoms, 32 k-points, further k-points of its own for the field's response): 1.8 min on 16 vCPUs (AMD EPYC).", "pydefect, finite-size charge corrections, 26 runs: 2 to 5 s each on 4 vCPUs (AMD EPYC), summing to 74 s.", "Our DFT code, r²SCAN single point, 6 runs (87 atoms, 1 k-point): from 41 s (charged cell) to 2.2 min (spin-polarised, charged cell) on 4 vCPUs (Intel Xeon), summing to 8.3 min.", "Our DFT code, r²SCAN single point with band energies (29 atoms, 50 k-points, bands at 13 k-points): 47 s on 4 vCPUs (Intel Xeon).", "Its runs, timed or not, include those on the perfect crystal, and any on an element, but not those behind its hull of competing phases."]}}